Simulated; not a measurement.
{"formula": "MgNiGa5", "space_group": "P4/mmm", "property": "relaxed structure and formation energy", "method": {"name": "r²SCAN", "program": "dft", "known_error": "On alloys and other crystals with few anions or none in our tests, it missed measured formation enthalpies by 0.05 eV per atom and volumes by 1.5% on average. Its competing phases and elements may have used any of our builds. Put on one zero, their energies agreed within 0.13 meV per atom in nine of ten, but about one magnetic run in fifty ended in another state."}, "notes": ["A learned potential took the relaxation's first steps, and DFT finished it. No distortion of lower symmetry was looked for, except any that an order of spins or orbitals brings, so the crystal may be unstable against one.", "The hull is built from a list of measured and predicted phases of these elements, in the same method. Most of those were relaxed by a learned potential and then loosely by DFT, which in a few left the potential's cell as it was.", "In our tests the cohesive energies of 22 transition metals missed by 0.4 eV per atom on average, and a compound carries its elements' errors in proportion.", "The states at the Fermi level are averaged over about 0.1 eV.", "A label such as Ga1 counts that element's sites, in the structure's order.", "The formation energy is relative to hcp Mg, ferromagnetic fcc Ni and α-Ga.", "Our list of phases has no other structure of this formula, so none was compared."], "structure": {"cell": {"a": 4.179, "c": 6.508}, "sites": [["Mg", "1a", 0, 0, 0], ["Ni", "1b", 0, 0, 0.5], ["Ga", "1c", 0.5, 0.5, 0], ["Ga", "4i", 0, 0.5, 0.2977]], "relaxed_in": "r²SCAN", "before_relaxation": {"source": "a calculated one from the Alexandria database", "space_group": "P4/mmm", "cell": {"a": 4.293, "c": 6.481}, "sites": [["Mg", "1a", 0, 0, 0], ["Ni", "1b", 0, 0, 0.5], ["Ga", "1c", 0.5, 0.5, 0], ["Ga", "4i", 0, 0.5, 0.2947]]}}, "values": {"formation_energy_eV_per_atom": -0.153, "energy_above_hull_meV_per_atom": 77, "cohesive_energy_eV_per_atom": 3.09, "band_gap_eV": 0.0, "states_at_fermi_level_per_eV_per_atom": 0.3, "unenhanced_sommerfeld_coefficient_mJ_per_K2_per_mol_of_atoms": 0.71, "density_g_per_cm3": 6.31, "volume_Å3_per_atom": 16.24, "magnetic_order": "none", "dimensions_of_bonding": 3, "is_polar": false, "nearest_neighbours_Å": {"Ni–Ga": 2.47, "Ga–Ga": 2.63, "Mg–Ga": 2.85}, "neighbours": {"Mg": "12 Ga (8 at 2.85 and 4 at 2.96 Å)", "Ni": "8 Ga at 2.47 Å [cube]", "Ga1": "8 Ga at 2.85 Å and 4 Mg at 2.96 Å [cuboctahedron]", "Ga2": "2 Ni at 2.47 Å, 7 Ga (1 at 2.63, 2 at 2.85 and 4 at 2.96 Å) and 2 Mg at 2.85 Å"}, "shortest_distances_of_other_pairs_Å": {"Mg–Ni": 3.25}, "lowest_mixture_of_other_formulas": [{"formula": "Mg2Ga5", "space_group": "I4/mmm", "share_of_atoms": 0.5, "formation_energy_eV_per_atom": -0.137, "structure_is_from": "the Materials Project"}, {"formula": "Ni3Ga7", "space_group": "R-3m", "share_of_atoms": 0.476, "formation_energy_eV_per_atom": -0.337, "structure_is_from": "our own calculations"}, {"formula": "Ga", "share_of_atoms": 0.024}], "energy_above_that_mixture_meV_per_atom": 77}, "notes_on_the_results": {"notes": ["No lower state came from starting with parallel or opposed spins."]}, "run_times": {"relaxation_and_ground_state": ["The learned potential PET-OMat, first guess at the structure, which DFT may not use (7 atoms): 9 s on 4 vCPUs (AMD EPYC).", "r²SCAN single point, 10 runs: from 6 s (7 atoms, 72 k-points, spin-polarised) to 26 s (14 atoms, 144 k-points, spin-polarised, light settings) on 4 vCPUs, summing to 2.5 min.", "r²SCAN relaxation (7 atoms, 288 k-points, 6 steps): 17 s on 4 vCPUs (Intel Xeon).", "r²SCAN relaxation (7 atoms, 720 k-points, 4 steps): 5 s on 16 vCPUs (AMD EPYC).", "r²SCAN single point with band energies (7 atoms, 384 k-points, bands at 186 k-points): 17 s on 4 vCPUs (Intel Xeon).", "Together these used 14 vCPU-minutes."]}}